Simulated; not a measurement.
{"formula": "Ba2Au6ZnSn", "space_group": "C2/m", "property": "relaxed structure and formation energy", "method": {"name": "r²SCAN", "program": "dft", "known_error": "On alloys and other crystals with few anions or none in our tests, it missed measured formation enthalpies by 0.05 eV per atom and volumes by 1.5% on average. Its competing phases and elements may have used any of our builds. Put on one zero, their energies agreed within 0.13 meV per atom in nine of ten, but about one magnetic run in fifty ended in another state."}, "notes": ["A learned potential took the relaxation's first steps, and DFT finished it. No distortion of lower symmetry was looked for, except any that an order of spins or orbitals brings, so the crystal may be unstable against one.", "The values with spin–orbit coupling rest on a further run, with no atom moved. All the others leave it out.", "The hull is built from a list of measured and predicted phases of these elements, in the same method. Most of those were relaxed by a learned potential and then loosely by DFT, which in a few left the potential's cell as it was.", "In our tests the cohesive energies of 22 transition metals missed by 0.4 eV per atom on average, and a compound carries its elements' errors in proportion.", "The states at the Fermi level are averaged over about 0.1 eV.", "A label such as Au1 counts that element's sites, in the structure's order.", "The formation energy is relative to bcc Ba, fcc Au, hcp Zn and grey Sn.", "Our list of phases has no other structure of this formula, so none was compared.", "r²SCAN puts grey tin, the reference for Sn, about 0.1 eV per atom too far below white tin, the metal (against the real difference in Mehl et al., arXiv:2010.07168). So a metal's formation energy can be about 0.1 eV too high for each Sn atom, as our fit to measured intermetallics also finds, with a wide scatter. That changes its energy above the hull only where elemental Sn is a competing phase."], "structure": {"cell": {"a": 12.604, "b": 6.298, "c": 8.466, "beta": 129.57}, "sites": [["Ba", "4i", 0.2508, 0, 0.6984], ["Au", "4i", 0.2453, 0, 0.119], ["Au", "8j", 0.0275, 0.2388, 0.7819], ["Zn", "2a", 0, 0, 0], ["Sn", "2d", 0, 0.5, 0.5]], "relaxed_in": "r²SCAN", "before_relaxation": {"source": "a calculated one from the Alexandria database", "space_group": "C2/m", "cell": {"a": 12.79, "b": 6.387, "c": 8.588, "beta": 129.98}, "sites": [["Ba", "4i", 0.2513, 0, 0.7014], ["Au", "4i", 0.2455, 0, 0.117], ["Au", "8j", 0.0254, 0.2387, 0.7793], ["Zn", "2a", 0, 0, 0], ["Sn", "2d", 0, 0.5, 0.5]]}}, "values": {"formation_energy_eV_per_atom": -0.534, "energy_above_hull_meV_per_atom": 74, "cohesive_energy_eV_per_atom": 3.47, "band_gap_eV": 0.0, "states_at_fermi_level_per_eV_per_atom": 0.31, "unenhanced_sommerfeld_coefficient_mJ_per_K2_per_mol_of_atoms": 0.72, "density_g_per_cm3": 10.52, "volume_Å3_per_atom": 25.9, "magnetic_order": "none", "formation_energy_with_spin_orbit_eV_per_atom": -0.527, "band_gap_with_spin_orbit_eV": 0.0, "states_at_fermi_level_with_spin_orbit_per_eV_per_atom": 0.31, "dimensions_of_bonding": 3, "is_polar": false, "nearest_neighbours_Å": {"Au–Zn": 2.57, "Au–Sn": 2.73, "Ba–Au": 3.49}, "neighbours": {"Ba": "11 Au at 3.49 to 3.77 Å", "Au1": "1 Zn at 2.57 Å, 1 Sn at 2.74 Å, 4 Au (2 at 2.82 and 2 at 2.92 Å) and 3 Ba (2 at 3.49 and 1 at 3.61 Å)", "Au2": "1 Zn at 2.57 Å, 1 Sn at 2.73 Å, 4 Au at 2.82 to 3.29 Å and 4 Ba at 3.50 to 3.77 Å", "Zn": "6 Au at 2.57 Å", "Sn": "6 Au (4 at 2.73 and 2 at 2.74 Å)"}, "shortest_distances_of_other_pairs_Å": {"Ba–Sn": 4.0}, "lowest_mixture_of_other_formulas": [{"formula": "BaAu5Zn2", "space_group": "Pnma", "share_of_atoms": 0.4, "formation_energy_eV_per_atom": -0.489, "structure_is_by_analogy": true}, {"formula": "BaAu2", "space_group": "P6/mmm", "share_of_atoms": 0.25, "formation_energy_eV_per_atom": -0.816, "structure_is_from": "the Materials Project"}, {"formula": "BaAu2Sn2", "space_group": "P4/nmm", "share_of_atoms": 0.25, "formation_energy_eV_per_atom": -0.641}, {"formula": "BaAu5", "space_group": "P6/mmm", "share_of_atoms": 0.1, "formation_energy_eV_per_atom": -0.486, "structure_is_from": "the Materials Project"}], "energy_above_that_mixture_meV_per_atom": 74}, "notes_on_the_results": {"notes": ["No lower state came from starting with parallel spins."]}, "run_times": {"relaxation_and_ground_state": ["The learned potential PET-MAD, first guess at the structure, which DFT may not use (10 atoms): 11 s on 4 vCPUs (AMD EPYC).", "r²SCAN single point, 2 runs (10 atoms): 18 s (135 k-points, light settings) and 21 s (45 k-points, spin-polarised) on 4 vCPUs (Intel Xeon).", "r²SCAN single point, 3 runs (10 atoms): from 6 s (135 k-points, spin-polarised, light settings) to 24 s (360 k-points) on 16 vCPUs (AMD EPYC), summing to 38 s.", "r²SCAN relaxation (10 atoms, 144 k-points, 5 steps): 10 s on 16 vCPUs (AMD EPYC).", "r²SCAN single point with band energies (10 atoms, 192 k-points, bands at 258 k-points): 39 s on 16 vCPUs (Intel Xeon).", "r²SCAN single point with density of states (10 atoms, 75 k-points, 600-point k-mesh for the density of states): 14 s on 16 vCPUs (AMD EPYC).", "r²SCAN+SOC single point with density of states (10 atoms, 75 k-points, 600-point k-mesh for the density of states): 49 s on 16 vCPUs (Intel Xeon).", "Together these used 43 vCPU-minutes."]}}